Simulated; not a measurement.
{"formula": "Zr3RhPd2Al3", "space_group": "P-62m", "property": "relaxed structure and formation energy", "method": {"name": "r²SCAN", "program": "dft", "known_error": "On alloys and other crystals with few anions or none in our tests, it missed measured formation enthalpies by 0.05 eV per atom and volumes by 1.5% on average. Its competing phases and elements may have used any of our builds. Put on one zero, their energies agreed within 0.13 meV per atom in nine of ten, but about one magnetic run in fifty ended in another state."}, "notes": ["The hull is built from a list of measured and predicted phases of these elements, in the same method. Most of those were relaxed by a learned potential and then loosely by DFT, which in a few left the potential's cell as it was.", "In our tests the cohesive energies of 22 transition metals missed by 0.4 eV per atom on average, and a compound carries its elements' errors in proportion.", "The states at the Fermi level are averaged over about 0.1 eV.", "The formation energy is relative to ω-Zr (lower in r²SCAN than its usual form), fcc Rh, fcc Pd (ferromagnetic in r²SCAN, unlike the real metal; the moments lower that metal by about 10 meV per Pd atom) and fcc Al.", "Our list of phases has no other structure of this formula, so none was compared."], "values": {"formation_energy_eV_per_atom": -0.83, "energy_above_hull_meV_per_atom": 16, "cohesive_energy_eV_per_atom": 5.44, "band_gap_eV": 0.0, "states_at_fermi_level_per_eV_per_atom": 0.56, "unenhanced_sommerfeld_coefficient_mJ_per_K2_per_mol_of_atoms": 1.33, "density_g_per_cm3": 7.04, "volume_Å3_per_atom": 17.56, "magnetic_order": "none", "dimensions_of_bonding": 3, "is_polar": false, "nearest_neighbours_Å": {"Rh–Al": 2.54, "Pd–Al": 2.69, "Zr–Pd": 2.82}, "neighbours": {"Zr": "4 Pd at 2.82 Å, 1 Rh at 2.86 Å, 6 Al (2 at 3.05 and 4 at 3.10 Å) and 6 Zr (2 at 3.68 and 4 at 3.70 Å)", "Rh": "6 Al at 2.54 Å and 3 Zr at 2.86 Å", "Pd": "3 Al at 2.69 Å and 6 Zr at 2.82 Å", "Al": "2 Rh at 2.54 Å, 2 Pd at 2.69 Å, 2 Al at 3.04 Å and 6 Zr (2 at 3.05 and 4 at 3.10 Å)"}, "shortest_distances_of_other_pairs_Å": {"Rh–Rh": 3.68, "Pd–Pd": 3.68}, "lowest_mixture_of_other_formulas": [{"formula": "ZrPdAl", "space_group": "P-62c", "share_of_atoms": 0.5, "formation_energy_eV_per_atom": -0.801, "structure_is_by_analogy": true}, {"formula": "Zr3Rh2PdAl3", "space_group": "P-62m", "share_of_atoms": 0.5, "formation_energy_eV_per_atom": -0.891, "structure_is_from": "OQMD"}], "energy_above_that_mixture_meV_per_atom": 16}, "structure": {"cell": {"a": 7.042, "c": 3.68}, "sites": [["Zr", "3f", 0.4058, 0, 0], ["Rh", "1a", 0, 0, 0], ["Pd", "2d", "1/3", "2/3", 0.5], ["Al", "3g", 0.7505, 0, 0.5]], "relaxed_in": "r²SCAN", "before_relaxation": {"source": "a calculated one from the Open Quantum Materials Database", "space_group": "P-62m", "cell": {"a": 7.132, "c": 3.624}, "sites": [["Zr", "3f", 0.4016, 0, 0], ["Rh", "1a", 0, 0, 0], ["Pd", "2d", "1/3", "2/3", 0.5], ["Al", "3g", 0.7462, 0, 0.5]]}}, "notes_on_the_results": {"notes": ["DFT reaches this structure both by itself and after a learned potential has taken the relaxation's first steps. No distortion of lower symmetry was looked for, except any that an order of spins or orbitals brings, so the crystal may be unstable against one.", "The relaxed crystal is itself among the listed phases, one from OQMD.", "No lower state came from starting with parallel or opposed spins."]}, "run_times": {"relaxation_and_ground_state": ["The learned potential PET-MAD, first guess at the structure, which DFT may not use (9 atoms): 10 s on 4 vCPUs (AMD EPYC).", "r²SCAN single point, 10 runs: from 6 s (9 atoms, 250 k-points, light settings) to 24 s (18 atoms, 5×5×5 k-mesh, spin-polarised, light settings) on 4 vCPUs (AMD EPYC), summing to 2.3 min.", "r²SCAN single point, 3 runs (18 atoms, 180 k-points, spin-polarised, light settings): 20 to 30 s each on 16 vCPUs (AMD EPYC), summing to 71 s.", "r²SCAN relaxation, 2 runs (9 atoms): 12 s (128 k-points, 6 steps) and 24 s (360 k-points, 8 steps) on 4 vCPUs (AMD EPYC).", "r²SCAN relaxation (9 atoms, 686 k-points, 7 steps): 18 s on 16 vCPUs (AMD EPYC).", "r²SCAN single point with band energies (9 atoms, 396 k-points, bands at 148 k-points): 12 s on 16 vCPUs (AMD EPYC).", "Together these used 39 vCPU-minutes."]}}